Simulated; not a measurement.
{"formula": "TlPbO2Br", "space_group": "P2_1/m", "property": "orbital make-up of the electronic states", "method": {"name": "r²SCAN+rVV10, with Löwdin's projections of the states", "program": "our DFT code", "known_error": "In our tests on 61 crystals, our DFT code and VASP agreed within 0.05 eV on a centre and 1 point on a share nine times in ten, but another choice of orbitals often changes a share by 10 to 60% of itself, and typically moves a centre by 0.1 eV, or by 0.3 for an early metal's d and 0.7 for a metal's p."}, "notes": ["Our DFT code projects the states on free atoms' orbitals, made orthogonal by Löwdin's method, and our own script averages over energy, so counts and shares are approximate.", "A shell's centre is the mean energy of the middle 80% of its filled states, over all its element's atoms, and its marks are the means around their 10% and 90% points. Its count includes its share of the bonds, so a formally empty shell has one too.", "What a shell has below the lowest energy that is counted, as in the 2s bands of N, O and F, is left out, so its count can be short.", "Energies are from the valence-band top, and states are counted down to −12 eV, or −17 for Tl 6s and Pb 6s. A shell may have gaps between its marks, so its centre is a mean and needn't be a level. Weight in a distant band can pull a mark far out, and the centre too.", "The shares of the highest filled and the lowest empty state are means over any states that are degenerate with them. Those within 0.3 eV can differ, since a flatter band nearby can outweigh that state.", "The rest of the states lies in shells that aren't named, such as most elements' outer s, or in no orbital, as between the atoms.", "These states are calculated without spin–orbit coupling, which would split Br 4p, Pb 6p and Tl 6p.", "The remaining notes are on the crystal's structure and ground state.", "The gap in r²SCAN+rVV10 is typically 20 to 30% too narrow, by our tests."], "caution": "The crystal's structure or ground state is in some doubt; see the notes after the results.", "values": {"filled_shells": {"Tl 6s": {"electrons_per_atom": 0.9, "centre_eV": -5.76, "lower_mark_eV": -7.5, "upper_mark_eV": -4.3}, "Tl 6p": {"electrons_per_atom": 0.8, "centre_eV": -3.21, "lower_mark_eV": -5.5, "upper_mark_eV": -1.8}, "Pb 6s": {"electrons_per_atom": 1.8, "centre_eV": -5.61, "lower_mark_eV": -7.2, "upper_mark_eV": -0.4}, "Pb 6p": {"electrons_per_atom": 1.1, "centre_eV": -2.46, "lower_mark_eV": -4.2, "upper_mark_eV": -0.5}, "Br 4p": {"electrons_per_atom": 5.3, "centre_eV": -2.14, "lower_mark_eV": -4.2, "upper_mark_eV": -1.0}, "O 2p": {"electrons_per_atom": 4.9, "centre_eV": -2.43, "lower_mark_eV": -5.9, "upper_mark_eV": -0.7}}, "shares_within_0.3_eV_of_the_valence_band_top_percent": {"O 2p": 51, "Pb 6s": 19, "Br 4p": 17, "Pb 6p": 10, "Tl 6p": 1, "Tl 6s": 1, "the rest": 2}, "shares_within_0.3_eV_of_the_conduction_band_bottom_percent": {"Tl 6s": 31, "O 2p": 31, "Br 4p": 13, "Pb 6p": 11, "Tl 6p": 3, "Pb 6s": 3, "the rest": 9}, "shares_of_the_highest_filled_state_percent": {"O 2p": 44, "Br 4p": 30, "Pb 6s": 17, "Pb 6p": 6, "the rest": 2}, "shares_of_the_lowest_empty_state_percent": {"Tl 6s": 30, "O 2p": 25, "Pb 6p": 19, "Br 4p": 15, "Pb 6s": 3, "Tl 6p": 1, "the rest": 8}}, "structure": {"cell": {"a": 6.376, "b": 4.119, "c": 8.141, "beta": 79.85}, "sites": [["Tl", "2e", 0.1312, 0.25, 0.114], ["Pb", "2e", 0.2053, 0.25, 0.5817], ["Br", "2e", 0.5233, 0.25, 0.1816], ["O", "2e", 0.0179, 0.25, 0.8718], ["O", "2e", 0.981, 0.25, 0.3805]], "relaxed_in": "r²SCAN+rVV10", "starting_structure": "a calculated one from the Alexandria database"}, "ground_state": {"method": "r²SCAN+rVV10", "program": "our DFT code", "energy_above_hull_meV_per_atom": 41, "magnetic_order": "none"}, "notes_on_the_results": {"notes": ["The remaining notes are on the crystal's structure and ground state.", "The crystal's relaxation moved far from the starting structure."]}, "run_times": {"this_property": ["Our DFT code, r²SCAN+rVV10 single point with density of states (10 atoms, 72 k-points, 882-point k-mesh for the density of states): 32 s on 16 vCPUs (Intel Xeon)."]}}